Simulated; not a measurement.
{"subject": "Diffusion of one Rh adatom on Rh(111) under 1.5% of biaxial compression", "series": ["Adatoms on Rh(111) under 1.5% of biaxial compression, in which the adatom changes", "Rh adatoms on Rh(111), under strain, in which the biaxial strain changes"], "substrate": "The cell has Rh₆₄ and one adatom, in 10.53 × 10.53 Å at 60°, and is 22.1 Å high. It was cut from the fcc crystal (a = 3.780 Å in PBEsol), with close-packed rows along x, and its lowest 32 atoms are held. The clean slab was relaxed in each semilocal method, also from one random shake, which found nothing lower by over 0.02 eV. No other reconstruction was tried, whatever the real face does.", "method": {"PBEsol": "Plane-wave PAW in the DFT code, with a cutoff of 420 eV (the middle of a smooth one), 3 × 3 k-points centred on Γ, Gaussian smearing of 0.15 eV extrapolated to zero, and a dipole correction. Sites and saddles were run without spin, unless a test of each found a lower magnetic state. Each site and saddle is converged to 0.03 eV/Å on DFT's own forces, and each saddle's DFT curvature along its path is negative or nearly zero, unless a doubt says otherwise. Forces had an SCF tolerance of 1e-6 eV an atom, which is looser than the default. Each energy had the default, and the program's search for lower electronic states. In a magnetic slab that search keeps the order of the slab's moments.", "r²SCAN+rVV10": "Converged in the same way at its own lattice constant (+0.2%), with a cutoff of 450 eV. Its points began at PBEsol's, and it had no search of its own for other sites or paths.", "RPBE": "Converged in the same way at its own lattice constant (+1.9%), with a cutoff of 420 eV. Its points began at PBEsol's, and it had no search of its own for other sites or paths.", "search": "The learned potential PET-MAD-S v1.6.0, corrected to this case's 11 PBEsol points, proposed the structures. From 6 unlike places it found 2 sites and traced 1 path between sites, and 4 exchanges with one surface atom, of which DFT followed the lowest if it came within about 0.6 eV of the hops. Every energy here is DFT's, but which sites a saddle joins, and the stability of each point in other directions, rest on that corrected potential.", "left_out": "The energies have no zero-point or thermal part, and no spin–orbit coupling. The cell is neutral, and the surface has no defects but those named."}, "known_errors": ["No measurement on a strained, capped, alloyed or partly covered metal was compared. Against 87 measured barriers on flat faces, mostly of metals, r²SCAN+rVV10's median error is 26% (0.08 eV), more often too high than too low, which misses our mark of 20%. Between cases that share an adatom or a substrate and differ by over 0.1 eV, it has the right order in 169 of 186 pairs, with a mean error of 47% of the mean difference. The measurements have errors too, and those of different laboratories sometimes differ severalfold. On the 67 that all three have, the median errors are 25% in r²SCAN+rVV10, 26% in PBEsol and 19% in RPBE.", "Against 26 measured adsorption energies of metal atoms, nearly all on metals, r²SCAN+rVV10's median error is 26% (0.53 eV; always guessing the measured median gives 15%), and it binds too strongly in 21. That misses our mark of 10%.", "A harder search from other starts, begun on another potential, was made for 24 random cases of this sort. It changed none of 31 barriers by over 0.03 eV, and 2 more had a value in only one of the searches. Rearranged structures are only met by chance, and it met one over 0.1 eV below the usual search's lowest in 1 of those cases. In one its lowest site was 1.6 eV (20%) higher.", "In 15 random cases on flat metals, two more layers with a finer k-mesh and more vacuum changed barriers by a mean of 0.01 eV (2% of their mean size) and at most 0.03 eV, and adsorption energies by a mean of 0.04 eV (1% or less of their mean size) and at most 0.14 eV. In 1 case the larger cell gave no barrier. In one more the two cells' lowest sites were unlike structures, 2.8 eV apart.", "In 11 random cases on flat metals, a wider cell changed barriers by a mean of 0.01 eV (3% of their mean size) and at most 0.07 eV, and adsorption energies by a mean of 0.04 eV (1% of their mean size) and at most 0.11 eV. In one more the two cells' lowest sites were unlike structures, 1.1 eV apart."], "meanings": "An adsorption energy is from the clean slab and the free atom, and is negative where the atom binds. A barrier for hopping is the highest saddle on the lowest route that was found from the adatom's lowest site to a copy of it, less that site's energy. A structure counts as rearranged, and not as a site, if an atom of the slab has left its place, or if the adatom lies over 2 Å below where it would touch the slab from above (by covalent radii).", "doubts": ["Some of these results are doubtful; see the notes after them."], "energies_eV": {"barrier for hopping, in the easiest direction": {"PBEsol": 0.156, "r²SCAN+rVV10": 0.112, "RPBE": 0.14}, "adsorption energy": {"PBEsol": -4.95, "r²SCAN+rVV10": -4.139, "RPBE": -3.655}}, "agreement_between_methods": ["The barrier for hopping spans 0.044 eV among these 3 methods, or 32% of their mean size.", "The adsorption energy spans 1.295 eV among these 3 methods, or 30% of their mean size.", "They agree on the sign of each energy that more than one of them gives."], "rates_per_second": {"about": "At 25, 100, 250 and 400 °C, for crossing one copy of that saddle from the site that its barrier counts from, by transition-state theory with no tunnelling or recrossing. Every method takes PBEsol's prefactors, which treat the adatom alone, on a held slab, as a quantum harmonic oscillator. The prefactors haven't been checked against measurements, and an error of 0.1 eV in a barrier changes a rate 49-fold at 25 °C and 5.6-fold at 400 °C.", "hopping, in the easiest direction": {"prefactor": "1.9e12, 1.9e12, 1.9e12, 1.9e12 (from vibrations of 2.5, 2.5 and 6.1 THz at the site, and 3.3 and 6.0 THz across the saddle)", "note": "The barrier is under 3 kT from 250 °C in r²SCAN+rVV10, and from 400 °C in PBEsol and RPBE. The motion is then no longer by separate hops, and the rate is only a scale.", "PBEsol": "4.5e9, 1.5e10, 6.1e10, 1.3e11", "r²SCAN+rVV10": "2.5e10, 5.9e10, 1.6e11, 2.8e11", "RPBE": "8.3e9, 2.5e10, 8.7e10, 1.7e11", "fastest_over_slowest": "5.5, 3.9, 2.7, 2.1"}}, "routes_in_PBEsol": {"barrier for hopping, in the easiest direction": "Routes of this height span the whole plane. On the corrected potential one of them has 2 moves, of 1.5 and 1.5 Å, and advances by (-2.6, 0.0) Å."}, "sites_and_saddles_in_PBEsol": {"lowest site": {"place": "an fcc hollow (above no atom of the second layer)", "nearest_neighbours_A": "3 Rh at 2.46", "height_over_the_clean_slab's_outermost_atom_A": 1.96, "most_displaced_atom_of_the_slab": "Rh, by 0.05 Å", "adatom's_Bader_charge_e": 0.03, "adatom's_Hirshfeld_moment_muB": 0.0, "change_in_the_work_function_eV": -0.49, "atoms_around_the_adatom_A": "Rh 0.00 0.00 0.00; Rh -1.34 -0.77 -1.92; Rh 1.34 -0.77 -1.92; Rh 0.00 1.55 -1.92; Rh 0.00 -3.05 -1.94; Rh -2.64 1.52 -1.94; Rh 2.64 1.52 -1.94"}, "saddle of the hop": {"energy_over_the_lowest_site_eV": 0.156, "place": "a bridge", "nearest_neighbours_A": "2 Rh at 2.39", "height_over_the_clean_slab's_outermost_atom_A": 1.94, "most_displaced_atom_of_the_slab": "Rh, by 0.09 Å", "adatom's_Bader_charge_e": 0.03, "adatom's_Hirshfeld_moment_muB": 0.0, "change_in_the_work_function_eV": -0.47, "adatom's_rough_share_of_the_motion_along_the_path": 0.98, "atoms_around_the_adatom_A": "Rh 0.00 0.00 0.00; Rh -0.72 1.18 -1.95; Rh 0.66 -1.22 -1.95; Rh 1.92 1.11 -1.87; Rh -1.96 -1.13 -1.87; Rh 0.64 3.42 -1.94; Rh 3.29 -1.16 -1.94; Rh -3.33 1.13 -1.93; Rh -0.68 -3.45 -1.93; Rh 0.65 0.37 -4.12"}, "other site 1": {"energy_over_the_lowest_site_eV": 0.036, "place": "an hcp hollow (above an atom of the second layer)", "nearest_neighbours_A": "3 Rh at 2.45", "height_over_the_clean_slab's_outermost_atom_A": 1.92, "most_displaced_atom_of_the_slab": "Rh, by 0.06 Å", "adatom's_Bader_charge_e": 0.03, "adatom's_Hirshfeld_moment_muB": 0.0, "change_in_the_work_function_eV": -0.49, "atoms_around_the_adatom_A": "Rh 0.00 0.00 0.00; Rh -1.36 0.78 -1.89; Rh 0.00 -1.57 -1.89; Rh 1.36 0.78 -1.89; Rh 0.00 3.05 -1.91; Rh -2.64 -1.53 -1.91; Rh 2.64 -1.53 -1.91; Rh 0.00 0.00 -4.10"}}, "clean_surface": {"work_function_eV": {"PBEsol": 5.33, "r²SCAN+rVV10": 5.27, "RPBE": 4.99}, "top_layer's_d_band_centre_from_the_Fermi_level_eV": {"PBEsol": {"Rh": -1.96}}, "largest_Hirshfeld_moment_of_an_atom_muB": {"PBEsol": 0.0, "r²SCAN+rVV10": 0.38, "RPBE": 0.0}}, "free_atom": {"moment_muB": {"PBEsol": 3.0, "r²SCAN+rVV10": 3.0, "RPBE": 3.0}}, "notes_on_the_results": {"doubts": ["The clean slab is magnetic in r²SCAN+rVV10 (up to 0.38 μB on an atom), but not in PBEsol and RPBE. That magnetism may be an error of the functional, which its values then carry."]}, "run_times": ["r²SCAN+rVV10 relaxation of a bulk metal in the DFT code (1 atoms): 9 s on 8 vCPUs (AMD EPYC).", "r²SCAN+rVV10 relaxation of a clean slab (64 atoms): 1,171 s on 16 vCPUs (AMD EPYC).", "PBEsol relaxation of a bulk metal in the DFT code (1 atoms): 8 s on 8 vCPUs (AMD EPYC).", "PBEsol relaxation of a clean slab, 2 runs (64 atoms): 50 to 258 s each on 16 vCPUs (AMD EPYC).", "search for sites and paths on the learned potential PET-MAD-S v1.6.0 (65 atoms): 144 s on 8 vCPUs (Intel Xeon).", "PBEsol single points that steer the search in the DFT code, 2 runs (65 atoms): 159 to 174 s each on 16 vCPUs (AMD EPYC).", "search for sites and paths on the learned potential PET-MAD-S v1.6.0, corrected to the DFT points so far, 2 runs (65 atoms): 134 to 251 s each on 8 vCPUs (AMD EPYC).", "PBEsol points that settle a minimum, and its search for lower states, in the DFT code, 2 runs (65 atoms): 340 to 356 s each on 16 vCPUs (AMD EPYC).", "PBEsol points that settle a saddle, and its search for lower states, in the DFT code (65 atoms): 464 s on 16 vCPUs (Intel Xeon).", "PBEsol single point of a clean slab, with the search for lower states, in the DFT code (64 atoms): 338 s on 16 vCPUs (AMD EPYC).", "PBEsol states of a free atom in the DFT code (1 atoms): 15 s on 8 vCPUs (AMD EPYC).", "PBEsol single points for the adatom's vibrations in the DFT code, 2 runs (65 atoms): 111 to 433 s each on 16 vCPUs (AMD EPYC, Intel Xeon).", "r²SCAN+rVV10 single point of a clean slab, with the search for lower states, in the DFT code (64 atoms): 376 s on 16 vCPUs (AMD EPYC).", "r²SCAN+rVV10 states of a free atom in the DFT code (1 atoms): 35 s on 8 vCPUs (AMD EPYC).", "r²SCAN+rVV10 points that settle a minimum, and its search for lower states, in the DFT code, 2 runs (65 atoms): 455 to 696 s each on 16 vCPUs (AMD EPYC).", "r²SCAN+rVV10 points that settle a saddle, and its search for lower states, in the DFT code (65 atoms): 884 s on 16 vCPUs (Intel Xeon).", "RPBE relaxation of a bulk metal in the DFT code (1 atoms): 8 s on 8 vCPUs (AMD EPYC).", "RPBE relaxation of a clean slab, 2 runs (64 atoms): 40 to 307 s each on 16 vCPUs (AMD EPYC, Intel Xeon).", "RPBE single point of a clean slab, with the search for lower states, in the DFT code (64 atoms): 496 s on 16 vCPUs (Intel Xeon).", "RPBE states of a free atom in the DFT code (1 atoms): 13 s on 8 vCPUs (AMD EPYC).", "RPBE points that settle a minimum, and its search for lower states, in the DFT code, 2 runs (65 atoms): 597 to 741 s each on 16 vCPUs (Intel Xeon).", "RPBE points that settle a saddle, and its search for lower states, in the DFT code (65 atoms): 432 s on 16 vCPUs (AMD EPYC)."]}